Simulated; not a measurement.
{"material": "amorphous SiO₂/largely crystalline HfO₂ with an oxide layer of 75% Sn and 25% Tm", "family": "dipole layers between amorphous silica and largely crystalline hafnia", "design": {"dopant": "Sn", "codopant": "Tm", "share": 25}, "added_cations_1e14_per_cm2": {"Sn": 5.44, "Tm": 1.81}, "method": "Learned potentials made this structure. NEP89 quenched the two films, and PET-MAD relaxed them, and then, with every mass set to 25 u, melted the middle of the stack at 5000 K, held it at 3200 K for 4.5 ps, cooled it to 1400 K in 9 ps and then to 100 K, and relaxed it. r²SCAN in our DFT code at 500 eV (PAW, Γ point, dipole correction) then relaxed it for up to 12 steps, towards 0.12 eV/Å. Atoms tagged 0 stayed where the potentials put them, and those tagged 2 moved as one body. The undoped stacks' and crystalline oxides' values were calculated beforehand in our DFT code, with the same PAW files. A threshold shift is the vacuum step of a blank, which is the same stack with a layer of HfO₂, less this stack's. The learned potential is poor for open 4f shells, so it melted Lu in place of Tm, and only the DFT relaxation tells the two apart. There Tm is trivalent, with its 4f electrons held in the core, so their levels are left out of the gap.", "check_against_measurements": "This method missed its check: for six elements, differences between mean shifts were 0.32 V off, where 0.25 was allowed and predicting no change gives 0.44. That supports a large change's direction, and not its size. The other quantities are unchecked. No measured shift was compared for Sn. No measured shift was compared for Tm.", "limits": "There is no silicon channel, gate metal or fixed charge, and the layer was put at the interface by hand. The potentials have no explicit long-range electrostatics. PET-MAD's energies favour large dipoles more than r²SCAN's do, so it probably exaggerates differences between layers. The slab's free faces can set its gap. The melt's height is fixed by an assumed volume for each oxide, which the added thickness mostly repeats.", "note": "This is one small glass. Its step scatters from glass to glass by 0.6 to 1.2 V, depending on the layer, so only the mean of many is a prediction. A state's shares are as our DFT code divides it among the atoms, and another division would give other shares.", "caution": "Some of these results are doubtful; see the notes after them.", "zero_of_the_shifts": "The blank only adds HfO₂ to HfO₂, which should shift nothing, yet its vacuum step lies 0.26 ± 0.05 V from that of the stack with no layer, for an unknown cause. So the zero of these shifts is unsure by about that much, and those from the blank were mostly more negative than the measured ones. This layer's mean shift is negative from the blank and positive from the stack with no layer, so the calculation doesn't show which way it moves a threshold.", "threshold_shift_of_all_cells_V": {"mean": -0.07, "standard_error": 0.075, "cells": 117, "mean_from_the_stack_with_no_layer": 0.19}, "r2SCAN": {"vacuum_step_hafnia_less_silica_eV": -2.418, "slab_gap_eV": 3.126, "highest_filled_state_shares": {"O": 0.96, "Si": 0.01, "Hf": 0.01, "Sn": 0.01, "Tm": 0.01}, "lowest_empty_state_shares": {"O": 0.6, "Si": 0.02, "Hf": 0.05, "Sn": 0.32, "Tm": 0.0}, "threshold_shift_V": 0.642, "largest_force_left_eV_per_angstrom": 0.048, "dopants": {"Sn": {"effective_coordination_number": 5.01, "oxygen_bond_angstrom": 2.034, "share_of_its_oxygens_on_Si": 0.52, "share_of_its_oxygens_on_Hf": 0.56}, "Tm": {"effective_coordination_number": 4.93, "oxygen_bond_angstrom": 2.218, "share_of_its_oxygens_on_Si": 0.5, "share_of_its_oxygens_on_Hf": 0.6}}, "Si_O_Si_bridges": 36, "oxygens_on_one_Si": 24, "O_O_bonds": 0}, "structure_from_the_learned_potentials": {"cell_angstrom": [10.5, 10.5, 30.0], "elements": "O O Si O Si Si Si O O O O Si O O O O O O O Si O Si O Si O Si Si O O Si O Si O O O O O Si O O Si O Si Si O O Si O O O O Si Si O O O Si O Si O O O O O O O O Si O Si Si O O O O O Hf O O Hf Hf Hf O O Hf O O O O O Hf O O Hf Hf Hf Hf O O O O O Hf O Hf O O O Hf O O O O O O O Hf Hf Hf Hf Hf O Hf Hf O O O O O O Hf O O Hf O O O Hf O O Hf O O O O O O Sn O O O O O Tm Sn O O Sn Sn Tm Sn O O O O Sn O", "tags": "10101110010010010110101010010010010000111011101000000100111001110110001011212111111121122221121212111121122121122222111111212111111121111221111111111111111111111111111", "positions_angstrom": [[3.404, 1.432, 10.258], [4.858, 1.587, 7.872], [5.186, 7.092, 9.73], [4.294, 5.002, 6.951], [10.162, 3.029, 17.367], [3.174, 0.504, 11.559], [6.307, 0.803, 16.646], [9.667, 4.363, 6.355], [8.791, 8.791, 8.498], [1.69, 0.1, 11.96], [9.619, 6.216, 8.018], [8.195, 3.984, 6.976], [4.968, 6.576, 11.24], [8.882, 0.385, 5.404], [7.023, 5.058, 6.62], [2.027, 1.096, 14.693], [2.601, 3.229, 6.139], [3.654, 3.134, 14.923], [8.184, 2.582, 10.923], [2.325, 1.642, 6.24], [1.884, 6.116, 16.762], [7.65, 1.052, 6.25], [1.009, 3.583, 18.195], [9.894, 7.629, 8.755], [3.433, 9.101, 15.09], [5.708, 5.776, 7.207], [1.197, 8.036, 6.479], [6.006, 9.392, 12.696], [0.794, 8.129, 8.076], [0.125, 5.529, 6.925], [4.126, 9.725, 11.179], [8.999, 10.402, 8.504], [2.305, 1.253, 7.843], [1.846, 5.226, 14.566], [0.942, 1.291, 5.497], [7.701, 0.554, 7.802], [5.988, 5.991, 8.795], [3.509, 1.893, 8.75], [9.209, 6.824, 15.04], [6.06, 8.489, 9.984], [9.548, 7.448, 13.56], [0.524, 9.231, 5.626], [5.745, 9.638, 11.071], [2.923, 2.17, 13.77], [1.548, 5.804, 11.331], [8.339, 3.732, 8.573], [2.521, 6.995, 17.945], [3.242, 3.494, 8.759], [4.696, 9.592, 7.316], [5.389, 7.23, 6.546], [7.774, 2.646, 6.197], [4.857, 0.524, 6.614], [4.173, 8.086, 7.223], [7.3, 4.956, 10.99], [3.883, 7.493, 8.717], [3.593, 0.827, 5.631], [8.365, 4.016, 10.204], [4.361, 4.199, 12.447], [10.459, 5.954, 11.16], [1.544, 5.079, 7.585], [6.196, 0.616, 5.716], [8.695, 0.618, 12.611], [3.895, 1.24, 12.854], [9.842, 4.626, 10.477], [0.556, 6.672, 5.858], [9.204, 0.371, 10.025], [0.457, 8.297, 13.687], [10.387, 0.167, 5.984], [2.803, 8.039, 6.363], [2.924, 4.26, 7.354], [8.184, 1.006, 11.105], [10.269, 0.291, 7.594], [5.007, 2.72, 21.493], [8.54, 0.932, 21.788], [6.076, 4.465, 22.773], [4.302, 0.982, 19.708], [1.801, 6.211, 23.749], [5.986, 7.985, 18.975], [2.562, 10.018, 18.387], [1.419, 6.458, 20.384], [5.188, 6.083, 18.561], [4.49, 9.513, 19.007], [0.591, 4.768, 20.702], [8.34, 7.977, 21.701], [9.486, 0.962, 23.527], [7.246, 2.36, 20.112], [9.207, 10.326, 15.077], [6.074, 0.964, 22.78], [8.272, 2.712, 23.874], [3.131, 7.963, 23.711], [6.964, 6.217, 22.154], [3.106, 5.983, 19.095], [2.486, 9.935, 21.836], [1.801, 9.708, 23.753], [4.125, 7.926, 21.943], [6.964, 2.714, 22.155], [1.163, 2.965, 20.189], [8.27, 6.207, 23.87], [8.401, 8.102, 17.364], [7.624, 6.188, 19.919], [9.724, 9.583, 19.036], [0.309, 3.233, 15.899], [9.488, 4.463, 23.514], [6.322, 5.822, 16.792], [2.75, 0.102, 16.423], [3.127, 0.96, 23.7], [0.05, 2.705, 22.811], [0.522, 8.035, 21.03], [6.964, 9.714, 22.158], [8.333, 4.436, 21.723], [5.068, 6.192, 21.134], [8.27, 9.708, 23.88], [0.049, 6.21, 22.814], [0.048, 9.708, 22.822], [6.074, 7.964, 22.781], [0.761, 4.458, 24.587], [4.071, 4.409, 21.852], [4.103, 0.955, 21.901], [2.117, 4.053, 16.236], [8.02, 4.157, 19.512], [4.368, 2.708, 18.609], [9.614, 2.892, 19.905], [9.486, 7.963, 23.523], [8.017, 8.166, 19.41], [3.129, 4.464, 23.699], [2.709, 6.21, 21.919], [3.231, 8.303, 20.153], [5.028, 9.657, 21.276], [6.43, 8.764, 15.265], [4.931, 10.496, 17.164], [4.833, 8.217, 13.895], [0.962, 9.587, 16.271], [0.761, 0.963, 24.596], [8.919, 0.998, 19.741], [3.196, 3.669, 19.87], [8.832, 3.936, 17.687], [2.496, 2.623, 21.885], [1.8, 2.71, 23.747], [0.76, 7.957, 24.594], [7.382, 9.918, 20.157], [1.322, 9.542, 20.006], [3.001, 2.057, 17.239], [7.589, 0.316, 17.526], [0.585, 0.92, 20.272], [6.627, 4.071, 14.135], [3.366, 6.96, 13.495], [4.156, 4.514, 17.115], [7.548, 10.056, 13.974], [9.9, 1.43, 17.721], [1.927, 3.073, 12.896], [5.88, 4.291, 19.124], [6.675, 0.433, 10.807], [9.743, 6.171, 12.601], [1.896, 7.434, 14.983], [7.417, 7.11, 15.766], [6.478, 0.884, 15.037], [1.225, 7.667, 18.65], [9.531, 9.956, 16.985], [2.618, 5.003, 12.74], [0.398, 10.492, 13.591], [5.503, 3.924, 15.69], [6.139, 6.646, 13.963], [5.917, 2.404, 17.021], [10.096, 7.302, 10.314], [3.881, 7.757, 17.531], [6.017, 5.224, 12.466], [8.407, 8.452, 13.093]]}, "structure_after_r2SCAN": {"cell_angstrom": [10.5, 10.5, 30.0], "elements": "O O Si O Si Si Si O O O O Si O O O O O O O Si O Si O Si O Si Si O O Si O Si O O O O O Si O O Si O Si Si O O Si O O O O Si Si O O O Si O Si O O O O O O O O Si O Si Si O O O O O Hf O O Hf Hf Hf O O Hf O O O O O Hf O O Hf Hf Hf Hf O O O O O Hf O Hf O O O Hf O O O O O O O Hf Hf Hf Hf Hf O Hf Hf O O O O O O Hf O O Hf O O O Hf O O Hf O O O O O O Sn O O O O O Tm Sn O O Sn Sn Tm Sn O O O O Sn O", "tags": "10101110010010010110101010010010010000111011101000000100111001110110001011212111111121122221121212111121122121122222111111212111111121111221111111111111111111111111111", "positions_angstrom": [[3.389, 1.425, 10.25], [4.858, 1.587, 7.872], [5.207, 7.107, 9.702], [4.294, 5.002, 6.951], [10.14, 2.68, 17.091], [3.171, 0.339, 11.41], [6.321, 0.531, 16.476], [9.667, 4.363, 6.355], [8.791, 8.791, 8.498], [1.698, -0.11, 11.797], [9.619, 6.216, 8.018], [8.195, 3.984, 6.976], [5.06, 6.662, 11.268], [8.882, 0.385, 5.404], [7.023, 5.058, 6.62], [2.017, 0.859, 14.513], [2.601, 3.229, 6.139], [3.657, 2.917, 14.701], [8.174, 2.569, 10.955], [2.325, 1.642, 6.24], [1.876, 5.808, 16.518], [7.65, 1.052, 6.25], [0.964, 3.254, 17.944], [9.894, 7.629, 8.755], [3.426, 8.821, 14.815], [5.708, 5.776, 7.207], [1.197, 8.036, 6.479], [5.959, 9.262, 12.521], [0.794, 8.129, 8.076], [0.125, 5.529, 6.925], [4.14, 9.627, 10.913], [8.999, 10.402, 8.504], [2.305, 1.253, 7.843], [1.767, 4.925, 14.333], [0.942, 1.291, 5.497], [7.701, 0.554, 7.802], [5.988, 5.991, 8.795], [3.509, 1.893, 8.75], [9.154, 6.661, 14.843], [6.142, 8.468, 9.839], [9.503, 7.275, 13.366], [0.524, 9.231, 5.626], [5.763, 9.598, 10.913], [2.927, 1.911, 13.596], [1.605, 5.68, 11.172], [8.339, 3.732, 8.573], [2.5, 6.683, 17.706], [3.242, 3.494, 8.759], [4.696, 9.592, 7.316], [5.389, 7.23, 6.546], [7.774, 2.646, 6.197], [4.857, 0.524, 6.614], [4.173, 8.086, 7.223], [7.373, 4.964, 10.929], [3.883, 7.493, 8.717], [3.593, 0.827, 5.631], [8.406, 3.968, 10.178], [4.36, 4.024, 12.052], [10.516, 5.848, 11.043], [1.544, 5.079, 7.585], [6.196, 0.616, 5.716], [8.665, 0.494, 12.547], [3.925, 0.967, 12.744], [9.911, 4.517, 10.374], [0.556, 6.672, 5.858], [9.222, 0.388, 10.012], [0.408, 8.124, 13.477], [10.387, 0.167, 5.984], [2.803, 8.039, 6.363], [2.924, 4.26, 7.354], [8.167, 0.986, 11.073], [10.269, 0.291, 7.594], [4.953, 2.346, 21.23], [8.483, 0.564, 21.515], [6.018, 4.088, 22.496], [4.223, 0.624, 19.48], [1.744, 5.834, 23.473], [5.954, 7.621, 18.743], [2.54, 9.679, 18.136], [1.356, 6.076, 20.11], [5.141, 5.719, 18.357], [4.466, 9.158, 18.759], [0.526, 4.39, 20.461], [8.277, 7.603, 21.436], [9.429, 0.586, 23.25], [7.186, 1.983, 19.832], [9.168, 10.001, 14.891], [6.017, 0.588, 22.503], [8.215, 2.336, 23.597], [3.073, 7.586, 23.434], [6.906, 5.84, 21.878], [3.06, 5.652, 18.848], [2.443, 9.541, 21.576], [1.744, 9.332, 23.476], [4.063, 7.555, 21.669], [6.907, 2.337, 21.878], [1.102, 2.593, 19.915], [8.213, 5.83, 23.593], [8.345, 7.81, 17.138], [7.612, 5.82, 19.658], [9.701, 9.224, 18.79], [0.286, 2.918, 15.632], [9.43, 4.086, 23.238], [6.337, 5.49, 16.602], [2.743, -0.218, 16.18], [3.069, 0.584, 23.424], [-0.008, 2.328, 22.534], [0.451, 7.651, 20.753], [6.907, 9.338, 21.881], [8.271, 4.054, 21.449], [5.014, 5.826, 20.842], [8.212, 9.332, 23.603], [-0.009, 5.833, 22.537], [-0.009, 9.332, 22.546], [6.016, 7.588, 22.504], [0.704, 4.081, 24.31], [4.005, 4.03, 21.566], [4.052, 0.583, 21.632], [2.078, 3.774, 15.991], [7.974, 3.792, 19.237], [4.34, 2.343, 18.382], [9.556, 2.52, 19.64], [9.429, 7.586, 23.246], [7.978, 7.801, 19.167], [3.071, 4.088, 23.422], [2.65, 5.839, 21.646], [3.184, 7.945, 19.884], [4.982, 9.282, 21.005], [6.365, 8.504, 15.039], [4.95, 10.211, 16.973], [4.807, 7.922, 13.583], [0.954, 9.285, 16.018], [0.703, 0.586, 24.32], [8.854, 0.643, 19.453], [3.147, 3.322, 19.614], [8.792, 3.559, 17.422], [2.443, 2.253, 21.615], [1.742, 2.333, 23.471], [0.702, 7.58, 24.318], [7.338, 9.548, 19.897], [1.276, 9.175, 19.734], [2.994, 1.74, 17.001], [7.604, 0.056, 17.366], [0.544, 0.557, 20.022], [6.555, 3.765, 13.916], [3.348, 6.615, 13.341], [4.137, 4.221, 16.914], [7.5, 9.813, 13.795], [9.937, 1.077, 17.458], [1.963, 2.794, 12.671], [5.84, 3.941, 18.924], [6.666, 0.424, 10.739], [9.8, 5.962, 12.493], [1.842, 7.16, 14.747], [7.346, 6.855, 15.56], [6.496, 0.65, 14.879], [1.179, 7.332, 18.385], [9.535, 9.615, 16.762], [2.61, 4.729, 12.535], [0.349, 10.312, 13.393], [5.51, 3.654, 15.518], [6.108, 6.365, 13.84], [5.918, 2.128, 16.842], [10.128, 7.251, 10.302], [3.855, 7.449, 17.285], [6.002, 5.016, 12.313], [8.344, 8.237, 12.847]]}, "notes_on_the_results": {"known_limit": "Where our DFT code holds a lanthanide's 4f shell in the core, it uses pslibrary's PAW files with an added f projector. That projector was set by agreement with VASP, so a repeat in VASP isn't wholly independent. "}, "run_times": ["melt and quench of 2 cells with the learned potential PET-MAD, 64 runs (167 atoms): 2,134 to 5,450 s each on 4 vCPUs (AMD EPYC, Intel Xeon).", "r²SCAN relaxation in our DFT code, 127 runs (167 atoms): 148 to 1,973 s each on 16 vCPUs (AMD EPYC, Intel Xeon).", "HSE06 single point in our DFT code, 4 runs (167 atoms): 492 to 807 s each on 16 vCPUs (AMD EPYC)."]}